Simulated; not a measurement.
{"formula": "Ga2GeTe", "space_group": "I-42d", "property": "point defect", "of": {"defect": "Te vacancy"}, "method": {"name": "HSE06 supercell at one k-point, with the atoms held where r²SCAN+rVV10 left them after a search in PBEsol, and corrected for its size", "program": "VASP 6.6.1, with our DFT code for the band gap and the permittivities, our DFT code for the step to the valence-band top, and pydefect 0.10.1 for the correction", "known_error": "Seven anion vacancies' levels were 0.5 eV from measured ones on average. Any check of this hybrid's levels against measurement, here or in the notes, used r²SCAN's step from the supercell's highest filled level to the valence-band top. None was repeated with the hybrid's own step, which is used here. That step is calculated in our DFT code, and is taken to be the same in VASP."}, "notes": ["Charges from +2 to −4 were calculated, in a supercell of 48 atoms whose images lie 11.1 Å apart. There, at one mean-value k-point, away from Γ, VASP relaxed 21 defect structures with PBEsol, and then, with r²SCAN+rVV10, the best at each charge that the defect held. A relaxation stops, often at its first step in the second functional, once it is predicted to gain under 4 meV more in the first or 8 meV in the second, and that gain is counted. One that runs out of steps may have up to 50 meV left. The size correction (after Kumagai and Oba) uses a static permittivity of 15.7 to 16.3 by axis.", "The remaining notes are on the crystal's structure and ground state.", "Without spin–orbit coupling, a narrow gap in r²SCAN+rVV10 of a compound of Sb, Te, Hg or Tl can be too wide as well as too narrow.", "With spin–orbit coupling a gap in r²SCAN+rVV10 is usually too narrow, so it needn't be nearer the real one than the gap without."], "caution": "Some of these results are doubtful; see the notes after them.", "values": {"host_band_gap_eV": 1.13, "stable_charges": null, "transition_levels": [{"charges": "+2/0", "above_valence_band_eV": 0.3, "below_conduction_band_eV": 0.83}]}, "structure": {"cell": {"a": 5.934, "c": 11.879}, "sites": [["Ga", "8d", 0.2056, 0.25, 0.125], ["Ge", "4a", 0, 0, 0], ["Te", "4b", 0, 0, 0.5]], "relaxed_in": "r²SCAN+rVV10", "starting_structure": "a calculated one from the Alexandria database"}, "ground_state": {"method": "r²SCAN+rVV10", "program": "our DFT code", "energy_above_hull_meV_per_atom": 0, "magnetic_order": "none"}, "notes_on_the_results": {"notes": ["VASP then ran HSE06 on seven of the defect's structures and on the perfect cell, with the atoms held. Those are the states that were stable in r²SCAN or might become so, and the hybrid hasn't tested any other charge. The valence-band top is the perfect cell's highest level, moved by HSE06's own step from its k-point to the true top, and the gap of 1.1 eV is HSE06's by our DFT code. These values leave out spin–orbit coupling, which narrows the ground state's gap by 0.17 eV. The step from the perfect cell's highest filled level to the valence-band top is 0.43 eV, by two HSE06 runs in our DFT code on r²SCAN+rVV10's structures: the perfect supercell at its one k-point, and the crystal's own cell on a k-mesh. Having only one k-point shifts that level, usually downwards through the exact exchange, and counting the step from it cancels that error.", "The study in r²SCAN has these doubts. The closed shell at a charge of −2 came out unstable beside a stable open one, from whose structure it wasn't started. So a lower form or spin of it may have been missed, and its energy and levels aren't settled. A charge more negative than −2 would be unusual for this defect, and isn't counted. That charge may be the lowest in mid-gap, so the energy there isn't settled. With the Fermi level at the conduction-band bottom, Ge on Te's site and a distant vacancy of Ge together cost 1.0 eV less, so there this vacancy may turn into such a pair. Whether a charge more negative than −2 is stable isn't known, since that turns on an energy that this method can't give. The hybrid ran only on its structures, so a level beside a charge of −2 and −3 isn't settled here either.", "As the Fermi level rises through the gap, the defect's charge seems to go from +2 to 0, then −3, then −4. (+2/0) lies 0.30 eV above the valence-band top and 0.83 eV below the conduction-band bottom. It takes more than one electron at once (negative U), and there the charge +1 lies 0.17 eV higher. (0/−3) isn't settled, and came out 0.88 eV above the valence-band top and 0.25 eV below the conduction-band bottom. It takes more than one electron at once (negative U), and there the charge −1 lies 0.16 eV higher and −2 lies 0.11 eV higher. (−3/−4) isn't settled, and came out 1.04 eV above the valence-band top and 0.10 eV below the conduction-band bottom.", "Counting from the valence-band top, the study from r²SCAN+rVV10's energies, in the same gap, has (+2/0) at 0.16 eV; (0/−3) at 0.73 eV; (−3/−4) at 0.98 eV. Not all of that study's levels are settled.", "At a charge of +2, its 4 nearest Ga (at first 2.73 Å away) move about 0.35 Å outwards. At a charge of 0, its 4 nearest Ga (at first 2.73 Å away) move by up to 0.4 Å outwards and 0.7 Å inwards. At a charge of −3, with one unpaired electron and 42% of the atoms' spin on two Ge, one Ga atom nearby moves 3.0 Å, into the empty site, and then has 3 Ga at 2.42 to 2.45 Å. At a charge of −4, one Ga atom nearby moves 3.0 Å, into the empty site, and then has 3 Ga at 2.42 to 2.45 Å.", "That near the conduction-band bottom, and at so high a charge, (0/−3) and (−3/−4) may not lie in the gap at all, given the error of the correction for the cell's size. At a charge of −3 or −4 the defect has more electrons than its kind usually holds. The extra electrons may be trapped on the host's atoms beside it, and no run shows whether they would be lower if trapped far away.", "At a charge of −3 and −4 it has in effect become Ga on Te's site beside a vacancy of Ga. No barrier to that change was calculated, so a plain vacancy may persist, with other levels. Only the nearest neighbours are listed, so longer bonds may be left out."]}, "run_times": {"this_property": ["Our DFT code, r²SCAN single point, 2 runs (8 atoms): 12 s (75 k-points) and 16 s (200 k-points) on 4 vCPUs (Intel Xeon).", "Our DFT code, r²SCAN single point with band energies, 3 runs (8 atoms): from 6 s (5×5×5 k-mesh, bands at 4 k-points) to 23 s (147 k-points, bands at 3 k-points) on 4 vCPUs, summing to 51 s.", "Our DFT code, HSE06 single point with band energies (8 atoms, 75 k-points, bands at 3 k-points): 58 s on 16 vCPUs (AMD EPYC).", "Our DFT code, r²SCAN DFPT Γ-point phonons, permittivity and Born charges with their ground state (8 atoms, 200 k-points, further k-points of its own for the field's response): 3.3 min on 4 vCPUs (AMD EPYC 9R45).", "pydefect, finite-size charge corrections, 30 runs: 2 to 3 s each on 4 vCPUs, summing to 68 s.", "Our DFT code, HSE06 single point of the perfect supercell for the step to the valence-band top (48 atoms, 1 k-point): 27 s on 16 vCPUs (Intel Xeon).", "Our DFT code, HSE06 single point with band edges for the step to the valence-band top (8 atoms, 125 k-points): 24 s on 16 vCPUs (Intel Xeon).", "Its runs, timed or not, include those on the perfect crystal, and the semilocal search for the defect's structures."]}}